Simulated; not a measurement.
{"formula": "KC3O4N3", "space_group": "C2/m", "property": "point defect", "of": {"defect": "O vacancy", "site": ["O", "8j", 0.0534, 0.1553, 0.8117]}, "method": {"name": "r²SCAN supercell at one k-point, searched from several starting structures in PBEsol, corrected for its size, and set against HSE06's band edges", "program": "VASP 6.6.1, with our DFT code for the band edges and the permittivity, and pydefect 0.10.1 for the correction", "known_error": "Seven anion vacancies' levels were 0.6 eV from measured ones on average; formation energies were 0.5 eV off for Schottky and Frenkel pairs, nearly all in halides, and a like calculation of neutral oxygen vacancies was 0.8 eV off."}, "notes": ["The remaining notes are on the crystal's structure and ground state.", "The gap in r²SCAN is typically 20 to 30% too narrow, by our tests."], "caution": "Some of these results are doubtful; see the notes after them.", "values": {"host_band_gap_eV": 1.61, "stable_charges": [0], "transition_levels": [], "formation_energy_with_fermi_level_at_valence_band_top_eV": {"+2": 0.24, "+1": -0.67, "0": -0.72}, "formation_energy_with_fermi_level_in_mid_gap_eV": -0.72, "growth_for_these_energies": {"chemical_potentials_from_elements_at_0_K_eV": {"O": -2.05}, "in_equilibrium_with": ["the phases into which the crystal would decompose, in its place", "elemental C", "solid CO₂ from the Materials Project"]}}, "structure": {"cell": {"a": 11.751, "b": 9.658, "c": 5.267, "beta": 112.05}, "sites": [["K", "4i", 0.1654, 0, 0.3703], ["C", "4g", 0, 0.4262, 0], ["C", "8j", 0.081, 0.3893, 0.8661], ["O", "8j", 0.0534, 0.1553, 0.8117], ["O", "8j", 0.1917, 0.2518, 0.6901], ["N", "4i", 0.3708, 0, 0.2082], ["N", "8j", 0.1105, 0.2586, 0.7871]], "relaxed_in": "r²SCAN", "starting_structure": "a measured one from the Crystallography Open Database"}, "ground_state": {"method": "r²SCAN", "program": "our DFT code", "energy_above_hull_meV_per_atom": 700, "magnetic_order": "none"}, "notes_on_the_results": {"notes": ["Its formation energy is below zero at every Fermi level, so either the crystal takes up this defect in bulk, or a competing phase that would limit it isn't listed.", "Charges from +2 to −2 were calculated, in a supercell of 66 atoms whose images lie 9.7 Å apart. There, at one mean-value k-point, away from Γ, VASP relaxed ten defect structures with PBEsol, and then, with r²SCAN, the best at each charge that the defect held. A relaxation stops, often at its first step in the second functional, once it is predicted to gain under 4 meV more in the first or 8 meV in the second, and that gain is counted. One that runs out of steps may have up to 50 meV left. The size correction (after Kumagai and Oba) uses a static permittivity of 4.1 to 9.9 by axis. Of two sites it is on the one that is lowest at a charge of 0, by 0.16 eV in PBEsol. Its other charges were started only there, and on another site its levels may differ.", "Aligned by the mean electrostatic potential, HSE06's valence-band top lies 0.18 eV below r²SCAN's, and its conduction-band bottom 0.31 eV above r²SCAN's, whose gap is 1.12 eV with the supercell's settings. Unless it is said below, a deep level stays put while those edges move, so its depth changes by that edge's shift.", "The defect is neutral at every Fermi level, with no level in the gap. No positive state was found to be stable in the gap (though the crossing (+1/0) lies only 0.05 eV inside the valence band).", "At a charge of 0, its nearest N (at first 1.24 Å away) moves about 0.1 Å inwards.", "By these energies the crystal can't form from N₂ and O₂ at 1000 K and 1 bar (−1.03 eV for N and −1.10 eV for O), so, of the growths that its competing phases allow, the one that needs the least of those gases is taken, whether or not it is the best. These energies put the crystal 696 meV per atom above its competing phases of other formulas, so it is taken as level with them, which narrows the chemical potentials' range or fixes them.", "No growth is in equilibrium with so unstable a crystal. Its own atoms' chemical potentials are on average 0.70 eV higher than those that are used, and one element's may be many times that, which would shift the formation energies, but not the levels.", "At a charge of +2, where it isn't stable, the last carriers may be the band's own, which only so small a cell holds near the defect."]}, "run_times": {"this_property": ["Our DFT code, r²SCAN single point (22 atoms, 36 k-points): 13 s on 4 vCPUs (Intel Xeon).", "Our DFT code, HSE06 single point with band energies (22 atoms, 75 k-points, bands at 4 k-points): 3.3 min on 16 vCPUs (AMD EPYC).", "Our DFT code, r²SCAN single point with band energies (22 atoms, 75 k-points, bands at 4 k-points): 16 s on 4 vCPUs (Intel Xeon).", "Our DFT code, r²SCAN DFPT Γ-point phonons, permittivity and Born charges with their ground state (22 atoms, 90 k-points, further k-points of its own for the field's response): 1.7 min on 16 vCPUs (AMD EPYC).", "pydefect, finite-size charge corrections, 10 runs: 2 to 3 s each on 4 vCPUs (AMD EPYC), summing to 24 s.", "Its runs, timed or not, include those on the perfect crystal, and any on an element, but not those behind its hull of competing phases."]}}